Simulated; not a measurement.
{"formula": "K3Mn2O8", "space_group": "R-3m", "property": "surface energy and work function", "of": {"face": "(1 0 -1 1)", "termination": "half a plane of K, with K at 0.98 Å and O at 1.25 Å beneath it as cut"}, "method": {"name": "r²SCAN on a slab", "program": "dft", "known_error": "In our r²SCAN tests on four faces of Fe and Ni, work functions were 0.25 to 1.0 eV too low, and Fe's mean surface energy matched measurement; other magnets' are untested."}, "notes": ["The slab was started in the crystal's magnetic order, and no other was tried at the face.", "The surface stress is rough: in our test on one face of a metal, it went from 0.8 to 1.9 N/m with the mesh and the thickness.", "The moments are sizes, for each element's outermost atoms, however deep those lie. Each is within a sphere whose radius is about 0.4 of its atom's shortest bond, so a change in that bond at the face changes the value by that alone.", "The cut leaves half of one plane on each side, and a face that ends in a whole plane can have very different values.", "The cut breaks 28.9 K–O (2.77 to 3.30 Å) bonds per nm², for the two new faces together.", "The slab's atoms weren't shaken in DFT, so any distortion that orders the orbitals at the face may have been missed. In our tests with a U on six faces whose ions have a choice of orbitals, shaking lowered two surface energies, by 12 and 23%.", "The slab is bare and stoichiometric. A learned potential (PET-OMat) chose its cut and starting positions, from which r²SCAN relaxed it. A reconstruction may have been missed, and no other thickness was tried.", "The remaining notes are on the crystal's structure and ground state.", "Without a U, r²SCAN can turn an insulating oxide or halide with moments into a metal.", "r²SCAN can give a metal moments that are too large, or that the real one lacks, and can choose the wrong order."], "caution": "Some of these results are doubtful; see the notes after them.", "structure": {"cell": {"a": 5.716, "c": 21.188}, "sites": [["K", "3a", 0, 0, 0], ["K", "6c", 0, 0, 0.2036], ["Mn", "6c", 0, 0, 0.4076], ["O", "6c", 0, 0, 0.3317], ["O", "18h", 0.1537, 0.8463, 0.5664]], "relaxed_in": "r²SCAN", "starting_structure": "a calculated one from the Materials Project", "slab": {"atoms": 78, "thickness_A": 14.4, "surface_cell": {"a": 7.8, "b": 11.23, "gamma": 108.7}}}, "values": {"surface_energy_J_per_m2": 0.28, "work_function_eV": 3.9, "tensile_surface_stress_averaged_over_directions_N_per_m": 0.1, "outer_atoms_move_out_from_slab_middle_A": {"K": -0.51}, "moment_within_spheres_of_topmost_atoms_μB": {"Mn": 0.35}, "their_moment_within_spheres_in_the_crystal_μB": {"Mn": 0.42}}, "ground_state": {"method": "r²SCAN", "program": "dft", "energy_above_hull_meV_per_atom": 0, "magnetic_order": "ferromagnetic", "kind_of_order_is_decided_in_this_method": false}, "notes_on_the_results": {"notes": ["The atoms of so soft a crystal can stay where the learned potential left them, with forces under the limit, so the outer atoms' moves are unsure.", "In r²SCAN+U (U = 1.7 eV on Mn) the crystal is a metal. Here it's relaxed and cut without the U, which our slabs keep only for closed shells, or for magnets with a clear gap. The slab's d or f electrons may still have settled in other orbitals than the crystal's, which isn't checked directly.", "Another cut of this face gives 0.29 J/m², as the mean of its two sides.", "The remaining notes are on the crystal's structure and ground state.", "The magnetic order is undecided, since the lowest states are too close to rank with confidence."]}, "run_times": {"this_property": ["The learned potential PET-OMat, first guess at the structure, which DFT may not use (13 atoms): 11 s on 4 vCPUs (AMD EPYC).", "The learned potential PET-OMat, screening and relaxations of candidate slabs, 3 runs (at most 96 atoms): from 2.7 min (1 face) to 8.8 min (13 faces) on 16 vCPUs (AMD EPYC), summing to 14 min.", "r²SCAN relaxation in a fixed cell, 4 runs (spin-polarised, cell with vacuum): from 57 s (26 atoms, 49 k-points, 4 steps) to 6.4 min (78 atoms, 20 k-points, 5 steps) on 16 vCPUs (AMD EPYC), summing to 15 min.", "r²SCAN single point, 8 runs (spin-polarised): from 58 s (13 atoms, 10×10×10 k-mesh) to 8.0 min (78 atoms, 35 k-points, cell with vacuum) on 16 vCPUs (AMD EPYC), summing to 23 min.", "Together these used 14 vCPU-hours.", "These runs were for 4 cuts of its faces together."]}}